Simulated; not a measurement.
{"formula": "Sr4As2O", "space_group": "I4/mmm", "property": "Seebeck coefficient against doping and temperature", "of": {"carriers": "holes"}, "method": {"name": "Boltzmann equation at a constant relaxation time, on r²SCAN's bands with spin–orbit coupling and without rVV10", "program": "The DFT code and BoltzTraP2 26.3.1", "known_error": "In our only tests with gaps over 1 eV in r²SCAN, on three oxides and TiCoSb, whose gaps reach 2.2 eV, it fell short of all 14 measured coefficients, typically by a third. Our checks add no k-points between the lines that a note describes, so a value can occasionally be off by several times what they show, above all where many bands cross near an edge, as in a supercell."}, "notes": ["Each mass is that of one parabolic band with as many holes and the same conductivity or Seebeck coefficient.", "The values without an axis are for grains of all orientations side by side.", "While one sign of carrier conducts, the coefficient depends on how the relaxation time changes with energy, and not on its length. The second set of values has scattering in proportion to the density of states, which in doped crystals missed measurements by more, nearly always falling short, and sometimes had the wrong sign.", "The highest power factor is sought among the dopings of 10¹⁷ to 10²¹ per cm³ that give the coefficient the carriers' own sign, and leave the Fermi level within 0.5 eV of the gap.", "Doping only moves the Fermi level in the static crystal's bands, which is crude at 10²¹ per cm³. Phonon drag and polarons are left out, and whether the crystal can be so doped or so heated isn't calculated.", "The remaining notes are on the crystal's structure and ground state.", "The gap in r²SCAN+rVV10 is typically 20 to 30% too narrow, by our tests."], "values": {"net_doping_per_cm3": [1e+18, 1e+19, 1e+20, 1e+21], "seebeck_coefficient_microvolt_per_K": {"300 K": [549, 353, 167, 48], "600 K": [640, 442, 249, 98], "900 K": [701, 503, 308, 140]}, "seebeck_coefficient_with_scattering_by_density_of_states_microvolt_per_K": {"300 K": [479, 286, 121, 6], "600 K": [577, 379, 189, 32], "900 K": [627, 432, 238, 66]}, "seebeck_coefficient_by_axis_microvolt_per_K": {"a": {"300 K": [563, 365, 174, 52], "600 K": [649, 451, 257, 104], "900 K": [710, 512, 316, 147]}, "c": {"300 K": [510, 315, 140, 28], "600 K": [604, 407, 215, 59], "900 K": [657, 460, 264, 91]}}, "conductivity_over_relaxation_time_1e18_per_ohm_m_s": {"300 K": [0.03, 0.3, 2.9, 21], "600 K": [0.026, 0.26, 2.5, 19], "900 K": [0.021, 0.21, 2.1, 17]}, "conductivity_over_relaxation_time_by_axis_1e18_per_ohm_m_s": {"a": {"300 K": [0.033, 0.33, 3.4, 26], "600 K": [0.031, 0.31, 3.0, 25], "900 K": [0.027, 0.27, 2.6, 23]}, "c": {"300 K": [0.023, 0.23, 1.9, 8.7], "600 K": [0.015, 0.15, 1.4, 7.6], "900 K": [0.011, 0.1, 0.98, 6.2]}}, "undoped_seebeck_coefficient_microvolt_per_K": {"900 K": -470}, "undoped_seebeck_coefficient_with_scattering_by_density_of_states_microvolt_per_K": {"900 K": -811}, "undoped_seebeck_coefficient_by_axis_microvolt_per_K": {"a": {"900 K": -486}, "c": {"900 K": -361}}, "undoped_conductivity_over_relaxation_time_1e18_per_ohm_m_s": {"900 K": 0.00071}, "undoped_conductivity_over_relaxation_time_by_axis_1e18_per_ohm_m_s": {"a": {"900 K": 0.00093}, "c": {"900 K": 0.00028}}, "undoped_carriers_of_each_sign_per_cm3": {"900 K": 7400000000000000.0}, "fermi_level_below_the_valence_band_top_eV": {"300 K": [-0.09, -0.03, 0.04, 0.21], "600 K": [-0.25, -0.13, 0.0, 0.19], "900 K": [-0.44, -0.26, -0.08, 0.15]}, "conductivity_mass_in_electron_masses": {"300 K": [0.95, 0.95, 0.97, 1.4], "600 K": [1.1, 1.1, 1.1, 1.5], "900 K": [1.3, 1.3, 1.3, 1.6]}, "seebeck_mass_in_electron_masses": {"300 K": [1.5, 1.5, 1.5, 1.6], "600 K": [1.6, 1.6, 1.6, 1.8], "900 K": [1.7, 1.7, 1.7, 1.8]}, "highest_power_factor_over_relaxation_time_1e10_W_per_m_K2_s": {"300 K": 8.2, "600 K": 19, "900 K": 34}, "doping_at_that_power_factor_per_cm3": {"300 K": 1e+20, "600 K": 4e+20, "900 K": 9e+20}, "seebeck_coefficient_at_that_power_factor_microvolt_per_K": {"300 K": 153, "600 K": 147, "900 K": 144}, "gap_of_these_bands_eV": 1.47}, "structure": {"cell": {"a": 4.827, "c": 16.284}, "sites": [["Sr", "4c", 0, 0.5, 0], ["Sr", "4e", 0, 0, 0.1731], ["As", "4e", 0, 0, 0.364], ["O", "2a", 0, 0, 0]], "relaxed_in": "r²SCAN+rVV10", "starting_structure": "a calculated one from the Materials Project"}, "ground_state": {"method": "r²SCAN+rVV10", "program": "dft", "energy_above_hull_meV_per_atom": 0, "magnetic_order": "none"}, "notes_on_the_results": {"notes": ["The bands have a gap of 1.47 eV, against a gap of 1.55 eV without spin–orbit coupling.", "Within 0.3 eV of their top, the valence bands have maxima at Γ (one valley), at Γ (one valley, 0.02 eV lower) and at Γ (one valley, 0.25 eV lower).", "The sums count the calculated bands' states within 1.2 eV of the band edges, with BoltzTraP2's limit on the Fermi function's argument (fd._FD_XMAX) set to 60. For the second set, our script finds the mean squared velocity at each energy in bins of 0.005 meV, on up to eight randomly shifted k-meshes.", "BoltzTraP2 interpolated the bands from 186 k-points that symmetry leaves distinct, and misses further points near the edges by about 1 meV. The crystal's lattice planes lie up to 8.1 Å apart, so each k-point near a band edge was put on a line of 12 across the zone, at right angles to those planes. As a check, the sums were repeated with lines of half as many, and with a Fourier series that is smoother from one line to the next, each time with other random shifts. That changes the given tables of Seebeck coefficients and conductivities by 2% or less, with a coefficient's size taken as at least 86 μV/K and at most 500.", "The undoped values hang on the gap, and the coefficient above all on the assumption that electrons and holes have the same relaxation time. At 900 K they hold only for a perfect crystal, since a real one's defects can outnumber so few carriers. At 300 and 600 K so few carriers cross the gap that they aren't given."]}, "run_times": {"this_property": ["r²SCAN single point, 2 runs (7 atoms): 6 s (75 k-points) and 7 s (243 k-points) on 4 vCPUs (AMD EPYC).", "r²SCAN single point with band energies, 2 runs (7 atoms, 75 k-points): 6 s (bands at 6 k-points) and 13 s (bands at 39 k-points) on 4 vCPUs (AMD EPYC).", "r²SCAN+SOC single point with band energies, 3 runs (7 atoms, 75 k-points): from 8 s (bands at 30 k-points) to 13 s (bands at 43 k-points) on 16 vCPUs (AMD EPYC), summing to 31 s.", "r²SCAN+SOC single point with band energies (7 atoms, 75 k-points, bands at 118 k-points): 87 s on 4 vCPUs (Intel Xeon).", "BoltzTraP2, band interpolation and Boltzmann transport, 3 runs (7 atoms, 9 bands): from 10 s (119 irreducible k-points) to 16 s (186 irreducible k-points) on 4 vCPUs (AMD EPYC), summing to 40 s.", "BoltzTraP2, band interpolation and search for valleys (7 atoms, 9 bands, 74 irreducible k-points): 2 s on 4 vCPUs (Intel Xeon).", "Together these used 19 vCPU-minutes."]}}